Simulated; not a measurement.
{"formula": "Fe2P", "space_group": "P-62m", "property": "relaxed structure and ground state", "method": {"name": "revPBE+D3", "program": "dft", "in_general": "The crystal is relaxed with density functional theory in a plane-wave PAW code, using revPBE+D3, with spin. That is revPBE, a GGA functional, with the D3(BJ) correction for dispersion forces. DFT starts from a learned potential's guess (PET-MAD or PET-OMat) where that lies near the starting structure, and from the starting structure too where the guess goes far. A few collinear magnetic orders are tried wherever a moment survives, and the relaxation keeps the starting symmetry unless such an order lowers it. All this is at 0 K, for perfectly ordered crystals, without zero-point energy, spin–orbit coupling or a Hubbard U."}, "structure": {"cell": {"a": 5.719, "c": 3.374}, "sites": [["Fe", "3f", 0.4104, 0, 0], ["Fe", "3g", 0.743, 0, 0.5], ["P", "1a", 0, 0, 0], ["P", "2d", "1/3", "2/3", 0.5]], "relaxed_in": "revPBE+D3", "starting_structure": "a measured one from the Crystallography Open Database", "before_relaxation": {"space_group": "P-62m", "cell": {"a": 5.868, "c": 3.458}, "sites": [["Fe", "3f", 0.404, 0, 0], ["Fe", "3g", 0.745, 0, 0.5], ["P", "1a", 0, 0, 0], ["P", "2d", "1/3", "2/3", 0.5]]}}, "values": {"volume_Å3_per_atom": 10.62, "density_g_per_cm3": 7.44, "formation_energy_eV_per_atom": -0.607, "band_gap_eV": 0.0, "magnetic_order": "ferromagnetic", "net_spin_moment_μB_per_formula_unit": 2.86, "largest_atomic_spin_moment_μB": 2.11}, "measured": ["Measured at 295 K: a = 5.868 Å and c = 3.458 Å (Fujii et al., Journal of the Physical Society of Japan, 1979; COD 9012615). The relaxed volume is 7.3% smaller. In the measured cell, the relaxed fractional coordinates put every atom within 0.04 Å of its measured place."], "notes_on_the_results": {"notes": ["Relaxed Fe₂P: space group P-62m, 9 atoms in the primitive cell, 10.62 Å³ per atom, 7.44 g/cm³", "Neighbours: Fe1 has 5 P (1 at 2.35 and 4 at 2.42 Å) and 6 Fe (2 at 2.54 and 4 at 2.66 Å). Fe2 has 4 P (2 at 2.16 and 2 at 2.24 Å) and 8 Fe (2 at 2.54, 2 at 2.55 and 4 at 2.66 Å) [FeP₄ tetrahedron, angles 98 to 115°]. P1 has 9 Fe (6 at 2.24 and 3 at 2.35 Å) [PFe₉ tricapped trigonal prism]. P2 has 9 Fe (3 at 2.16 and 6 at 2.42 Å) [PFe₉ tricapped trigonal prism].", "Formation energy: −0.607 eV per atom, from ferromagnetic bcc Fe (space group Im-3m) and black P (space group Cmce; measured enthalpies usually start from red P or else from white P, which lies higher).", "Magnetism: ferromagnetic, with a net moment of 2.86 μB per formula unit (μ₀M = 1.045 T). The moments within atomic spheres, whose radii are about 0.4 of each atom's shortest bond and so grow with it, are Fe1 2.11, Fe2 0.79, P1 −0.04, P2 −0.05 μB.", "This is the lowest state found from 17 collinear starts. On the structure relaxed from parallel spins, rougher runs with fewer k-points give the states these energies in meV per Fe, by the share of pairs that are opposed: parallel, 0; none of Fe1–Fe1 at 2.99 Å, all at 3.37 Å and none at 4.06 Å (1.9 μB on only half of the Fe), +23; none of Fe2–Fe2 at 2.55 Å, half of Fe1–Fe2 at 2.66 Å, 2/3 of Fe1–Fe1 at 2.99 Å, none at 3.37 Å and 2/3 at 4.06 Å (0.8 to 1.9 μB on only 5/6 of the Fe), +52. With each relaxed and with the full k-points, the best other state lies 5.3 meV per Fe higher. The list leaves out further states, from +62 up.", "Band gap (revPBE+D3): none, so it is a metal. The density of states at the Fermi level, averaged over about 0.1 eV, is 0.98 per eV per atom. Its spin polarisation is 54%, in favour of the minority spin."]}, "run_times": {"this_calculation": ["revPBE+D3 single point, 12 runs: from 5 s (9 atoms, 112 k-points, spin-polarised) to 50 s (18 atoms, 180 k-points, spin-polarised, light settings) on 4 vCPUs, summing to 5.3 min.", "revPBE+D3 single point, 3 runs (18 atoms, spin-polarised): from 22 s to 30 s (both of those: 216 k-points, light settings) on 16 vCPUs, summing to 81 s.", "revPBE+D3 relaxation, 2 runs (9 atoms, 539 k-points, 6 steps): 10 s and 21 s (spin-polarised) on 4 vCPUs (AMD EPYC).", "revPBE+D3 relaxation (18 atoms, 294 k-points, spin-polarised, 6 steps): 16 s on 16 vCPUs (AMD EPYC).", "revPBE+D3 single point, 6 runs (spin-polarised, light settings): from 28 s (9 atoms, 396 k-points) to 3.2 min (9 atoms, 360 k-points) on 4 vCPUs, summing to 7.9 min.", "revPBE+D3 single point (9 atoms, 360 k-points, spin-polarised, light settings): 1.7 min on 16 vCPUs (Intel Xeon).", "revPBE+D3 relaxation (18 atoms, 240 k-points, spin-polarised, 11 steps): 4.1 min on 16 vCPUs (Intel Xeon).", "revPBE+D3 single point with band energies (9 atoms, 1,296 k-points, bands at 204 k-points, spin-polarised): 12 s on 16 vCPUs (AMD EPYC).", "s-dftd3, D3 dispersion energies at several volumes (9 atoms): 1 s on 4 vCPUs (AMD EPYC).", "Together these used 2.9 vCPU-hours."]}}